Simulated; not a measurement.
{"formula": "BiAlTeO6", "space_group": "P312", "property": "spin–orbit splittings at the band edges", "method": {"name": "r²SCAN with spin–orbit coupling", "program": "dft", "known_error": "In our tests on 11 semiconductors with no atom heavier than tellurium, r²SCAN's split-off energies were typically 5% under the measured ones (in Carrier and Wei, arXiv:cond-mat/0403409), while its gaps are usually too narrow, and its spin splittings have had only one test against measurement (Sakano et al., arXiv:1205.3005)."}, "notes": ["The bands, and so the gap, were made self-consistent with spin–orbit coupling, with no atom moved.", "Coordinates of k are in the reciprocal axes of the conventional cell.", "The remaining notes are on the crystal's structure and ground state.", "With spin–orbit coupling a gap in r²SCAN is usually too narrow, so it needn't be nearer the real one than the gap without."], "structure": {"cell": {"a": 5.078, "c": 5.019}, "sites": [["Bi", "1a", 0, 0, 0], ["Al", "1d", "1/3", "2/3", 0.5], ["Te", "1f", "2/3", "1/3", 0.5], ["O", "6l", 0.0024, 0.3749, 0.2893]], "relaxed_in": "r²SCAN", "starting_structure": "a calculated one from the Open Quantum Materials Database"}, "values": {"r²SCAN_gap_without_the_coupling_eV": 3.11, "r²SCAN_gap_with_the_coupling_eV": 2.51, "valence_top_at": "near k = (0.33, 0.33, 0.17)", "conduction_bottom_at": "near k = (0.33, 0.33, 0.25)", "valence_spin_splitting_meV": 1, "conduction_spin_splitting_meV": 840}, "ground_state": {"method": "r²SCAN", "program": "dft", "energy_above_hull_meV_per_atom": 0, "magnetic_order": "none"}, "notes_on_the_results": {"notes": ["Without the coupling, neither edge is a threefold level that lies clear of the other bands, so no split-off energy is given.", "Spins at the valence edge: the band's two branches lie 1.4 meV apart. The edge is a valley away from the k-points at which time reversal makes them meet, so it has no linear coefficient.", "Spins at the conduction edge: the band's two branches lie 837 meV apart, with their spins along [0 0 1]. The edge is a valley away from the k-points at which time reversal makes them meet, so it has no linear coefficient. Of such points the band comes nearest to the edge at A, 133 meV higher, near which its branches part by 2αk, with α of 0.78 eV Å across [0 0 1] and next to nothing along it.", "The remaining notes are on the crystal's structure and ground state.", "Without spin–orbit coupling, a wide gap in r²SCAN of an oxide of Bi is typically within about 10% of the measured edge of absorption."]}, "run_times": {"this_property": ["r²SCAN+SOC single point with band energies (9 atoms, 96 k-points, with a search for the band edges over many further k-points): 12 s on 16 vCPUs (AMD EPYC)."]}}